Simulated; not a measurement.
{"formula": "YPd6O8", "space_group": "Fm-3m", "property": "optical response and colour of a metal", "method": {"name": "r²SCAN", "program": "dft", "known_error": "In our tests on 21 metals, its reflectance near 633 nm missed the measured one by 4 percentage points in the median, but by 19 to 28 in copper, TiN and AuAl₂, and in an earlier test by 38 in VN."}, "notes": ["The spectrum is that of independent particles, without local fields or spin–orbit coupling. The free electrons' damping isn't calculated, but taken as 0.1 eV. The transitions between bands are smeared by 0.1 eV, and their lifetimes, which would smooth peaks and dips, are left out.", "A reflectance is a flat surface's at normal incidence, and the colour is that of its mirror reflection in daylight. They and ε are means over polarisations. The film is free-standing and has that mean ε, and the sunlight is AM1.5G. The sphere is far smaller than the wavelength, and a value for a range is a mean over photon energy. The dip is the lowest clear local minimum from 390 to 750 nm, and its place is only rough.", "These are the figures of the magnetic order that is given, and can change much with that order. The plasma energy and colour can be far off if the moments are false.", "The lowest plasmon is taken as the first energy at which ε₁ rises through zero with an ε₂ under 2, or under 5 if that zero is sharp.", "The remaining notes are on the crystal's structure and ground state.", "Without a U, r²SCAN can turn an insulating oxide or halide with moments into a metal.", "r²SCAN can give a metal moments that are too large, or that the real one lacks, and can choose the wrong order."], "caution": "The crystal's structure or ground state is in some doubt; see the notes after the results.", "structure": {"cell": {"a": 9.589}, "sites": [["Y", "4a", 0, 0, 0], ["Pd", "24d", 0, 0.25, 0.25], ["O", "32f", 0.1411, 0.1411, 0.1411]], "relaxed_in": "r²SCAN", "starting_structure": "a guess, made by putting other elements into another crystal's structure, and relaxing or resizing it with learned potentials"}, "values": {"unscreened_plasma_energy_of_free_electrons_eV": 1.32, "lowest_plasmon_eV": null, "interband_onset_eV": null, "reflectance_percent": {"450 nm": 30, "550 nm": 31, "633 nm": 31, "650 nm": 31}, "permittivity_at_633_nm": {"ε1": 10, "ε2": 5.4}, "dip_in_reflectance": {"wavelength_nm": 500, "reflectance_percent": 27}, "interband_ε2": {"0.5 eV": 3.0, "0.75 eV": 1.9, "1 eV": 1.5, "1.25 eV": 0.84, "1.5 eV": 0.63, "2 eV": 5.7, "3 eV": 9.8, "5 eV": 4.7}, "colour_CIELAB": {"L*": 62, "a*": 3, "b*": 1, "C*": 3}, "sunlight_absorbed_by_an_opaque_piece_percent": 73, "daylight_through_a_10_nm_film_percent": 49, "absorption_of_a_small_sphere_in_water_um2_per_um3": {"400 to 700 nm": 10, "700 to 1350 nm": 1.5}, "mean_interband_ε2_from_800_to_2500_nm": 1.5}, "ground_state": {"method": "r²SCAN", "program": "dft", "energy_above_hull_meV_per_atom": 12, "magnetic_order": "ferromagnetic", "kind_of_order_is_decided_in_this_method": false}, "notes_on_the_results": {"notes": ["The mean ε₁ first rises through zero at 0.45 eV, but with an ε₂ of 4.6 that is too damped to count as a plasmon. With such a loss a zero counts only if its width is under a fifth of its energy, and this one's width is 0.26 eV, which depends on the assumed damping. The mean ε has no plasmon up to 24 eV.", "Up to 8 eV, the mean ε₂ of the transitions between bands has local peaks of 8.0 at 2.2 eV, 11 at 3.1 eV, 4.8 at 5.0 eV and 6.4 at 6.6 eV. It is already over 1 at 0.3 eV, the lowest energy that is looked at, so no onset is given. But it falls under 1 higher up. Counting only energies below 5 eV, it stays there longest from 1.19 eV, and that stretch ends at 1.54 eV.", "Between 0.5 and 5 eV, a small sphere of it in water absorbs with its most prominent peak at 3.84 eV, where its cross-section for each volume is 45 μm² per μm³ and ε is 1.0 + 4.6i. The sphere's plasmon needs ε₁ near −3.5 and a small ε₂.", "The remaining notes are on the crystal's structure and ground state.", "The magnetic order is undecided, since the lowest states are too close to rank with confidence.", "The ground state's Fermi level lies about 0.2 eV below a gap of about 1.3 eV, with 1 hole between them for every 15 atoms."]}, "run_times": {"this_property": ["r²SCAN single point with independent-particle optics (15 atoms, 432 k-points, 187 bands, k·p interpolation between the k-points, spin-polarised): 1.8 min on 4 vCPUs (AMD EPYC)."]}}